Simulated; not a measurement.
{"formula": "Fe2Co3Ir2", "space_group": "C2/m", "property": "relaxed structure and formation energy", "method": {"name": "r²SCAN", "program": "dft", "known_error": "On magnetic metals in our tests, it missed measured formation enthalpies by 0.08 eV per atom and volumes by 2% on average. Its competing phases and elements may have used any of our builds. Put on one zero, their energies agreed within 0.13 meV per atom in nine of ten, but about one magnetic run in fifty ended in another state."}, "notes": ["A learned potential took the relaxation's first steps, and DFT finished it. No distortion of lower symmetry was looked for, except any that an order of spins or orbitals brings, so the crystal may be unstable against one.", "The values with spin–orbit coupling rest on a further run, with no atom moved and the spins started along c. All the others leave it out.", "The hull is built from a list of measured and predicted phases of these elements, in the same method. Most of those were relaxed by a learned potential and then loosely by DFT, which in a few left the potential's cell as it was.", "In our tests the cohesive energies of 22 transition metals missed by 0.4 eV per atom on average, and a compound carries its elements' errors in proportion.", "The states at the Fermi level are averaged over about 0.1 eV.", "A label such as Co1 counts that element's sites, in the structure's order.", "The formation energy is relative to ferromagnetic bcc Fe, ferromagnetic fcc Co (lower in r²SCAN than its usual form) and fcc Ir.", "Our list of phases has no other structure of this formula, so none was compared.", "r²SCAN puts the magnetic metals Cr, Fe and Co too low in energy beside many of their compounds, so one that has been made can seem unstable, most of all where that element is among its competing phases. In our tests, the formation energies of CoSb, Co₂P, Zr₂Co, HfCo₂, FeGe, FeSi and Cr₃Si lay about 0.1 to 0.2 eV per atom above measured ones, but those of Pt's alloys with Cr or Fe (CrPt₃, FePt, FePt₃ and Fe₃Pt) lay about as far below.", "r²SCAN can give a metal moments that are too large, or that the real one lacks, and can choose the wrong order."], "caution": "Some of these results are doubtful; see the notes after them.", "structure": {"cell": {"a": 8.342, "b": 3.61, "c": 5.782, "beta": 97.65}, "sites": [["Fe", "4i", 0.4252, 0, 0.2688], ["Co", "2a", 0, 0, 0], ["Co", "4i", 0.2883, 0, 0.8642], ["Ir", "4i", 0.1415, 0, 0.4268]], "relaxed_in": "r²SCAN", "before_relaxation": {"source": "a calculated one from the Alexandria database", "space_group": "C2/m", "cell": {"a": 8.294, "b": 3.651, "c": 5.711, "beta": 97.27}, "sites": [["Fe", "4i", 0.4273, 0, 0.2701], ["Co", "2a", 0, 0, 0], ["Co", "4i", 0.2848, 0, 0.8675], ["Ir", "4i", 0.1422, 0, 0.4231]]}}, "values": {"formation_energy_eV_per_atom": -0.004, "energy_above_hull_meV_per_atom": 127, "cohesive_energy_eV_per_atom": 5.4, "band_gap_eV": 0.0, "states_at_fermi_level_per_eV_per_atom": 0.8, "unenhanced_sommerfeld_coefficient_mJ_per_K2_per_mol_of_atoms": 1.88, "density_g_per_cm3": 12.95, "volume_Å3_per_atom": 12.33, "magnetic_order": "ferromagnetic", "kind_of_order_is_decided_in_this_method": false, "net_moment_μB_per_formula_unit": 12.07, "formation_energy_with_spin_orbit_eV_per_atom": -0.008, "band_gap_with_spin_orbit_eV": 0.0, "states_at_fermi_level_with_spin_orbit_per_eV_per_atom": 0.81, "dimensions_of_bonding": 3, "is_polar": false, "nearest_neighbours_Å": {"Fe–Co": 2.46, "Co–Ir": 2.59}, "neighbours": {"Fe": "6 Co at 2.46 to 2.61 Å, 5 Ir (4 at 2.63 and 1 at 2.65 Å) and 1 Fe at 2.80 Å [cuboctahedron]", "Co1": "4 Fe at 2.51 Å, 6 Co (4 at 2.57 and 2 at 2.63 Å) and 2 Ir at 2.59 Å [cuboctahedron]", "Co2": "4 Fe (1 at 2.46, 2 at 2.58 and 1 at 2.61 Å), 5 Co (2 at 2.53, 2 at 2.57 and 1 at 2.63 Å) and 3 Ir (2 at 2.59 and 1 at 2.66 Å) [cuboctahedron]", "Ir": "4 Co (3 at 2.59 and 1 at 2.66 Å), 3 Ir (1 at 2.61 and 2 at 2.62 Å) and 5 Fe (4 at 2.63 and 1 at 2.65 Å) [cuboctahedron]"}, "lowest_mixture_of_other_formulas": [{"formula": "Fe3Co4", "space_group": "I4/mmm", "share_of_atoms": 0.571, "formation_energy_eV_per_atom": -0.189, "structure_is_from": "Alexandria"}, {"formula": "FeIr7", "space_group": "Fm-3m", "share_of_atoms": 0.327, "formation_energy_eV_per_atom": -0.071, "structure_is_from": "Alexandria"}, {"formula": "Co", "share_of_atoms": 0.102}], "energy_above_that_mixture_meV_per_atom": 127}, "notes_on_the_results": {"notes": ["The magnetic order is undecided, since the lowest states are too close to rank with confidence."]}, "run_times": {"relaxation_and_ground_state": ["The learned potential PET-OMat, first guess at the structure, which DFT may not use (7 atoms): 9 s on 4 vCPUs (AMD EPYC).", "r²SCAN single point, 2 runs (7 atoms): 13 s (108 k-points, spin-polarised) and 16 s (576 k-points, light settings) on 4 vCPUs (Intel Xeon).", "r²SCAN single point, 32 runs (spin-polarised): from 7 s to 61 s (both of those: 7 atoms, 576 k-points, light settings) on 16 vCPUs, summing to 15 min.", "r²SCAN relaxation, 3 runs (spin-polarised): from 43 s to 1.8 min (both of those: 14 atoms, 240 k-points, 7 steps) on 16 vCPUs (Intel Xeon), summing to 3.3 min.", "r²SCAN single point with band energies, 2 runs (7 atoms, 1,296 k-points, bands at 355 k-points, spin-polarised): 15 to 41 s each on 16 vCPUs.", "r²SCAN single point with density of states (7 atoms, 225 k-points, 1,800-point k-mesh for the density of states, spin-polarised): 42 s on 16 vCPUs (Intel Xeon).", "r²SCAN+SOC single point with density of states (7 atoms, 225 k-points, 1,800-point k-mesh for the density of states): 1.7 min on 16 vCPUs (Intel Xeon).", "Together these used 5.9 vCPU-hours."]}}